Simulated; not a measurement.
{"material": "AlN with Zn on 8.33% of the cation sites and Si on 8.33% of the cation sites, as a (0001) film at -1% biaxial strain", "wanted": "its permittivity, stiffness and piezoelectric constants", "series": ["AlN with 4 X on cation sites and 4 Si on cation sites, in a cell of 48 formula units, as a film at -1% strain: the element X changes", "AlN with 4 Zn on cation sites and 4 X on cation sites, in a cell of 48 formula units, as a film at -1% strain: the element X changes", "AlN with 4 Zn on cation sites and 4 Si on cation sites, in a cell of 48 formula units, as a film: the strain changes", "AlN with n Zn on cation sites and n Si on cation sites, in a cell of 48 formula units, as a film at -1% strain: the number n changes"], "method": "Plane-wave PAW DFT in our DFT code, at 0 K, in a neutral periodic cell of 48 formula units, Al40Zn4Si4N48, with a smooth cutoff centred at 570 eV (510 in HSE06). Structures were searched with the learned potential PET-MAD, and relaxed on the forces of r²SCAN+rVV10. The cations are in one fixed quasi-random arrangement. The film is a bulk cell with no surfaces, whose plane is held at this strain from the same composition's stress-free wurtzite phase (positive is tensile). Its height is free. Values in r²SCAN, PBEsol and LDA are each relaxed again in that functional, on its own lattice. Gaps are between the last filled and the first empty level on four k-points that include Γ, after a search for lower electronic states, and HSE06's are on the r²SCAN+rVV10 structures. Optical permittivities and Born charges are by perturbation theory, on k-points that our DFT code refines. The ions' harmonic response, the stiffness and the Berry phases are by finite differences on the k-point (¼, ¼, ¼).", "definitions": "Permittivities are relative and at fixed strain, stiffnesses are at fixed field, and piezoelectric constants are the proper ones. All are those of one domain, with no part from moving walls, hopping defects or a change of phase. Axis 3 is c, from a cation to the anion that it bonds along c, and the tensors are averaged about it. d33f = e33/C33 and e31f = e31 − e33·C13/C33 are a clamped film's, kt² = e33²/(e33² + ε₀·ε33·C33), and the sound speed is the longitudinal one at open circuit. Stiffnesses are the slopes of the stress in the strained state, and C13 is that of σ3. The effective polar frequency is that at which one vibration with all the Born charges' strength would give the ions' part of the permittivity. The shifts are means along axis 3, for a field or a strain along it, and linearity is tested only there. Coordinations are Hoppe's effective ones.", "known_errors": ["Mean errors of r²SCAN+rVV10 against measurements at room temperature, with marks that were set beforehand: undoped wurtzites' stiffness, 5% on 15 values (mark 10%); undoped wurtzites' piezoelectric constants, 17% on 6 values (mark 20%); undoped wurtzites' static permittivity, 8% on 5 values (mark 15%); AlScN's stiffness, 5% on 14 values (mark 10%) and 8% on 6 changes with doping (mark 50%); AlScN's piezoelectric constants e, 10% on 11 values (mark 20%) and 22% on 2 changes with doping (mark 50%); AlScN's piezoelectric constants d, 13% on 7 values (mark 30%); d33 in wurtzite alloys other than AlScN, 57% on 4 values (mark 30%), which misses; their gain in d33, 37% on 6 changes with doping (mark 50%); AlN alloys' coupling, 36% on 7 values (mark 30%) and 65% on 2 changes with doping (mark 50%), which misses; AlN alloys' sound speed, 6% on 5 values (mark 7%) and 20% on 3 changes with doping (mark 50%); AlN alloys' static permittivity, 19% on 8 values (mark 20%); wurtzites' optical permittivity, 12% on 11 values (mark 10%) and 37% on 5 changes with doping (mark 50%), which misses.", "For AlN and its alloys alone, the sizes were off by these amounts: static permittivity −35 to +15% (9 values); constants e −13 to +24% (14 values); constants d −22 to +28% (9 values); coupling −4 to +94% (7 values); stiffness −16 to +14% (19 values); optical permittivity −6 to −3% (3 values).", "Most alloys' measured values are films' or resonators', and laboratories differ by up to about half, so that error may not all be the method's. Strained films, GaN's piezoelectric constants and hosts other than AlN, GaN and ZnO weren't checked against measurements.", "Against denser k-meshes, in three alloys, the semilocal permittivities, stiffnesses and e33 moved by 0.2% at most, and the shears' e by under 2%.", "In 8 polar cells VASP, along our DFT code's patterns of shifts, differed on average by 12.6% in the ions' part of ε33, 1.2% in e33 and 0.3% in C33.", "In 12 nitride alloys, the standard deviation between two or three quasi-random arrangements was 0 to 8% in e33, 1 to 12% in d33f and 0 to 5% in ε33."], "phases": {"wurtzite": {"static_permittivity_33": {"r²SCAN+rVV10": 9.36, "r²SCAN": 9.4, "PBEsol": 10.02, "LDA": 9.74}, "static_permittivity_11": {"r²SCAN+rVV10": 7.96, "r²SCAN": 7.98, "PBEsol": 8.49, "LDA": 8.29}, "optical_permittivity_33": {"r²SCAN+rVV10": 4.54, "r²SCAN": 4.53, "PBEsol": 4.96, "LDA": 4.85}, "optical_permittivity_11": {"r²SCAN+rVV10": 4.3, "r²SCAN": 4.29, "PBEsol": 4.67, "LDA": 4.58}, "e33_C_per_m2": {"r²SCAN+rVV10": 1.22, "r²SCAN": 1.17, "PBEsol": 1.29, "LDA": 1.36}, "e31_C_per_m2": {"r²SCAN+rVV10": -0.64, "r²SCAN": -0.62, "PBEsol": -0.68, "LDA": -0.7}, "e15_C_per_m2": {"r²SCAN+rVV10": -0.38, "r²SCAN": -0.37, "PBEsol": -0.41, "LDA": -0.43}, "d33f_pm_per_V": {"r²SCAN+rVV10": 2.99, "r²SCAN": 2.89, "PBEsol": 3.41, "LDA": 3.41}, "e31f_C_per_m2": {"r²SCAN+rVV10": -0.97, "r²SCAN": -0.93, "PBEsol": -1.05, "LDA": -1.1}, "thickness_coupling_kt2_percent": {"r²SCAN+rVV10": 4.2, "r²SCAN": 3.9, "PBEsol": 4.7, "LDA": 5.1}, "C33_GPa": {"r²SCAN+rVV10": 409, "r²SCAN": 407, "PBEsol": 379, "LDA": 399}, "C11_GPa": {"r²SCAN+rVV10": 415, "r²SCAN": 414, "PBEsol": 385, "LDA": 404}, "C12_GPa": {"r²SCAN+rVV10": 154, "r²SCAN": 151, "PBEsol": 149, "LDA": 157}, "C13_GPa": {"r²SCAN+rVV10": 110, "r²SCAN": 107, "PBEsol": 109, "LDA": 115}, "C44_GPa": {"r²SCAN+rVV10": 113, "r²SCAN": 113, "PBEsol": 102, "LDA": 106}, "sound_speed_along_c_km_per_s": {"r²SCAN+rVV10": 10.9, "r²SCAN": 10.87, "PBEsol": 10.57, "LDA": 10.72}, "gap_eV": {"r²SCAN+rVV10": 3.95, "r²SCAN": 3.97, "PBEsol": 3.29, "LDA": 3.54, "HSE06": 4.81}, "lattice_constants_A": {"r²SCAN+rVV10": [3.07, 5.016], "r²SCAN": [3.074, 5.022], "PBEsol": [3.078, 5.027], "LDA": [3.053, 4.987]}, "what_explains_them_in_r²SCAN+rVV10": {"c_over_a": 1.634, "mean_u": 0.3779, "least_and_most_buckling_of_a_column_A": [0.53, 0.68], "volume_per_cation_site_A3": 20.47, "density_g_per_cm3": 3.593, "by_element": {"Al": {"coordination": 3.9, "bond_A": 1.874, "bader_charge_e": 2.5, "born_charge_11_33_e": [2.56, 2.69], "shift_against_N_pm_per_MV_per_cm": 0.21, "shift_against_N_pm_per_percent_of_strain": 0.84}, "Zn": {"coordination": 4.0, "bond_A": 2.0, "bader_charge_e": 1.1, "born_charge_11_33_e": [1.71, 1.88], "shift_against_N_pm_per_MV_per_cm": 0.2, "shift_against_N_pm_per_percent_of_strain": 0.81}, "Si": {"coordination": 4.0, "bond_A": 1.772, "bader_charge_e": 3.15, "born_charge_11_33_e": [3.08, 3.33], "shift_against_N_pm_per_MV_per_cm": 0.16, "shift_against_N_pm_per_percent_of_strain": 0.75}, "N": {"coordination": 3.9, "bond_A": 1.869, "bader_charge_e": -2.44, "born_charge_11_33_e": [-2.53, -2.68]}}, "mean_stress_in_the_plane_GPa": -5.0, "effective_polar_frequency_11_33_per_cm": [674, 622], "ions'_part_of_the_permittivity_33": {"linear": 4.82, "between fields of ±1 MV/cm": 4.82}, "with_the_ions_clamped": {"e33_C_per_m2": -0.53, "C33_GPa": 504}, "ions'_part_of_e33_C_per_m2": {"linear": 1.75, "between strains of ±0.5%": 1.75}}}}, "changes": {"from": "AlN with Zn on 8.33% of the cation sites and Si on 8.33% of the cation sites, as a (0001) film at 0% biaxial strain", "the wurtzite phase's static permittivity along c": {"r²SCAN+rVV10": -0.18, "r²SCAN": -0.17, "PBEsol": -0.21, "LDA": -0.2, "methods_agree_on_the_sign": "yes"}, "the wurtzite phase's e33, in C/m²": {"r²SCAN+rVV10": -0.18, "r²SCAN": -0.17, "PBEsol": -0.19, "LDA": -0.18, "methods_agree_on_the_sign": "yes"}, "the wurtzite phase's d33 with its plane clamped, in pm/V": {"r²SCAN+rVV10": -0.68, "r²SCAN": -0.65, "PBEsol": -0.79, "LDA": -0.77, "methods_agree_on_the_sign": "yes"}, "the wurtzite phase's thickness coupling kt², in %": {"r²SCAN+rVV10": -1.5, "r²SCAN": -1.4, "PBEsol": -1.7, "LDA": -1.7, "methods_agree_on_the_sign": "yes"}, "the wurtzite phase's C33, in GPa": {"r²SCAN+rVV10": 28, "r²SCAN": 28, "PBEsol": 27, "LDA": 30, "methods_agree_on_the_sign": "yes"}}, "r²SCAN+rVV10_structure_of_the_wurtzite_phase": {"cell_A": [[9.209, 0.0, 0.0], [0.0, 10.634, 0.0], [0.0, 0.0, 10.032]], "fractional_positions": {"Al": "0.9985 0.9993 0.9984; 0.1676 0.2494 0.9975; 0.0011 0.1667 0.2497; 0.1655 0.4142 0.2507; 0.0023 0.9996 0.5010; 0.1692 0.2481 0.5021; 0.9995 0.1671 0.7500; 0.1687 0.4168 0.7466; 0.0004 0.4991 0.9963; 0.1689 0.7500 0.9975; 0.9987 0.6655 0.2526; 0.1681 0.9183 0.2509; 0.0008 0.5015 0.5029; 0.1628 0.7519 0.5023; 0.0003 0.6675 0.7505; 0.1658 0.9168 0.7518; 0.3351 0.9985 0.9958; 0.5010 0.2505 0.9989; 0.3338 0.1656 0.2492; 0.4982 0.4159 0.2481; 0.4965 0.2485 0.5025; 0.3349 0.1652 0.7510; 0.3327 0.5011 0.9992; 0.4994 0.7475 0.9949; 0.5012 0.9197 0.2520; 0.5015 0.7519 0.5001; 0.5005 0.9158 0.7511; 0.8319 0.2516 0.9964; 0.6640 0.1673 0.2520; 0.6641 0.0000 0.5005; 0.8332 0.2476 0.5006; 0.6652 0.1671 0.7496; 0.8327 0.4170 0.7491; 0.6675 0.5003 0.9957; 0.8321 0.7509 0.9960; 0.8311 0.9196 0.2541; 0.6654 0.5003 0.5003; 0.8349 0.7523 0.5022; 0.6672 0.6669 0.7480; 0.8338 0.9174 0.7495", "Zn": "0.3326 0.0004 0.5053; 0.5001 0.4172 0.7520; 0.3344 0.6682 0.7502; 0.6675 0.0009 0.9998", "Si": "0.3331 0.6628 0.2507; 0.3319 0.4978 0.4989; 0.8354 0.4168 0.2518; 0.6689 0.6657 0.2536", "N": "0.9984 0.9992 0.1886; 0.1661 0.2515 0.1871; 0.0007 0.1688 0.4373; 0.1724 0.4218 0.4387; 0.0000 0.0025 0.6888; 0.1662 0.2498 0.6898; 0.9991 0.1679 0.9406; 0.1677 0.4174 0.9385; 0.9912 0.4954 0.1925; 0.1764 0.7423 0.1943; 0.9980 0.6644 0.4376; 0.1576 0.9106 0.4331; 0.0000 0.4994 0.6891; 0.1564 0.7547 0.6855; 0.0006 0.6654 0.9438; 0.1650 0.9158 0.9431; 0.3343 0.9980 0.1870; 0.5004 0.2523 0.1897; 0.3323 0.1770 0.4325; 0.4917 0.4237 0.4380; 0.3323 0.9987 0.7035; 0.4991 0.2420 0.6854; 0.3338 0.1677 0.9415; 0.4992 0.4195 0.9561; 0.3305 0.5073 0.1945; 0.5016 0.7353 0.1970; 0.3330 0.6571 0.4302; 0.5071 0.9103 0.4342; 0.3244 0.4969 0.6672; 0.5107 0.7528 0.6818; 0.3326 0.6648 0.9509; 0.4933 0.9088 0.9386; 0.6675 0.0018 0.2006; 0.8320 0.2623 0.1921; 0.6659 0.1702 0.4391; 0.8340 0.4167 0.4277; 0.6680 0.0005 0.6888; 0.8342 0.2519 0.6870; 0.6673 0.1778 0.9354; 0.8343 0.4188 0.9390; 0.6772 0.5046 0.1975; 0.8229 0.7452 0.1927; 0.6685 0.6650 0.4273; 0.8340 0.9171 0.4412; 0.6774 0.5050 0.6819; 0.8340 0.7495 0.6884; 0.6673 0.6653 0.9395; 0.8431 0.9110 0.9351"}}, "run_times": ["one phase's search with PET-MAD, and its r²SCAN+rVV10 relaxations in our DFT code (96 atoms): 165 s on 4 vCPUs (AMD EPYC).", "one phase's search with PET-MAD, and its r²SCAN+rVV10 relaxations in our DFT code (96 atoms): 112 s on 8 vCPUs (AMD EPYC).", "one phase's r²SCAN+rVV10 relaxations in our DFT code as a clamped film, with starts and steps from PET-MAD (96 atoms): 141 s on 8 vCPUs (Intel Xeon).", "r²SCAN+rVV10 relaxations and responses to fields and strains, for 1 phase, in our DFT code (96 atoms): 826 s on 16 vCPUs (AMD EPYC).", "the phases relaxed again in r²SCAN, in our DFT code, with steps from PET-MAD (96 atoms): 70 s on 8 vCPUs (AMD EPYC).", "r²SCAN relaxations and responses to fields and strains, for 1 phase, in our DFT code (96 atoms): 377 s on 16 vCPUs (AMD EPYC).", "the phases relaxed again in PBEsol, in our DFT code, with steps from PET-MAD (96 atoms): 163 s on 8 vCPUs (Intel Xeon).", "PBEsol relaxations and responses to fields and strains, for 1 phase, in our DFT code (96 atoms): 302 s on 16 vCPUs (AMD EPYC).", "the phases relaxed again in LDA, in our DFT code, with steps from PET-MAD (96 atoms): 108 s on 8 vCPUs (AMD EPYC).", "LDA relaxations and responses to fields and strains, for 1 phase, in our DFT code (96 atoms): 604 s on 16 vCPUs (Intel Xeon Platinum 8488C).", "HSE06 single points in our DFT code, with a search for lower electronic states (96 atoms): 10 s on one H100."]}